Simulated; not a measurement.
{"formula": "SrRuF6", "space_group": "P-1", "property": "a calculation that gave no result", "of": {"calculation": "magnetocrystalline anisotropy", "settings": {"functional": "r2SCAN", "self-consistent": false}}, "method": {"name": "magnetocrystalline anisotropy, for the crystal as relaxed in r²SCAN", "program": "dft"}, "notes": ["The remaining notes are on the crystal's structure and ground state.", "r²SCAN can choose the wrong magnetic order, or give one to a crystal that really has none."], "caution": "The crystal's structure or ground state is in some doubt; see the notes after the results.", "structure": {"cell": {"a": 4.637, "b": 4.672, "c": 4.894, "alpha": 97.51, "beta": 97.85, "gamma": 98.33}, "sites": [["Sr", "1a", 0, 0, 0], ["Ru", "1h", 0.5, 0.5, 0.5], ["F", "2i", 0.1634, 0.2628, 0.573], ["F", "2i", 0.2541, 0.5612, 0.1649], ["F", "2i", 0.4369, 0.8401, 0.7456]], "relaxed_in": "r²SCAN", "starting_structure": "a calculated one, made by putting other elements into a structure from the Materials Project or the Crystallography Open Database and relaxing it with the learned potential PET-OMat"}, "ground_state": {"method": "r²SCAN", "program": "dft", "energy_above_hull_meV_per_atom": 0, "magnetic_order": "antiferromagnetic", "kind_of_order_is_decided_in_this_method": false}, "notes_on_the_results": {"notes": ["The anisotropy is not settled, since second variation couldn't be solved, and self-consistent runs alone aren't made for an order of so low a symmetry. The finest k-mesh has 96 points, with a smearing of 0.05 eV.", "The remaining notes are on the crystal's structure and ground state.", "The crystal's relaxation began in space group R-3 with 8 atoms in the primitive cell, and didn't keep that symmetry.", "The magnetic order is undecided, since the lowest states are too close to rank with confidence.", "Without a U, the gap in r²SCAN of a compound with moments on an open d shell can be several times too narrow.", "The ground state leaves out spin–orbit coupling, which is strong on Ru, and can change or remove the moments, and with them the order and any gap."]}, "run_times": {"this_calculation": ["r²SCAN single point with force-theorem magnetic anisotropy, stopped by an error (16 atoms, 96 k-points, spin-polarised): 39 s on 16 vCPUs (AMD EPYC).", "r²SCAN single point (16 atoms, 96 k-points, spin-polarised): 18 s on 16 vCPUs (AMD EPYC).", "pymatgen, Ewald sums of magnetic dipoles: 1 s on 4 vCPUs (Intel Xeon).", "Together these used 15 vCPU-minutes."]}}